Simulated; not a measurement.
{"property": "adsorption energy", "adsorbate": "N", "adsorbate_name": "nitrogen atom", "adsorbate_formula": "N", "surface": "Ru(0001), with a quarter layer of O in hcp hollows (2×2)", "series": ["Adsorption of single atoms on Ru(0001), with a quarter layer of O in hcp hollows (2×2), changing the element", "Adsorption of NHx on Ru(0001), with a quarter layer of O in hcp hollows (2×2), changing the number of H", "Adsorption of N on metals with adsorbed O, changing the metal, with its usual cover of O", "Adsorption of N on the metals, nitrides and oxides that meet in selective deposition, changing the surface", "Adsorption of N on Ru(0001), changing how the surface is ended"], "definition": "The energy of the slab with one adsorbate, less those of the relaxed clean slab and the free adsorbate, so that a negative one means binding. It has no zero-point, thermal or spin–orbit term.", "method": "Plane-wave PAW DFT, with a dipole correction and Gaussian smearing of 0.2 eV, extrapolated to none. r²SCAN+rVV10 relaxed the slabs at a cutoff of 570 eV with a shifted 2×2 mesh, and their energies are single points with a shifted 3×3 mesh. rev-vdW-DF2, vdW-DF2 and RPBE each relaxed the lowest structure and its references again, with no search of its own (so a looser form may be lower in it) and with the slab scaled to its own lattice, at 510 eV (570 for vdW-DF2). The free adsorbate is in a box, at Γ with 0.01 eV of smearing. The DFT code's cutoffs are the middle of a smooth edge, and its single points have its search for lower electronic states. The slab's runs have no spin, and that with the adsorbate was tested for a magnetic state.", "slab": "The slab was cut from the bulk crystal, with 4 atomic layers. The lowest 2 are held at the bulk's places. Its cell has 64 Ru and 4 O, and one adsorbate on one side, which is 0.99 per nm².", "search": "The learned potential PET-MAD with D3 and another learned potential proposed poses from 128 starts and 8 further moves. DFT took a few steps in 8 trials, and went on to relax 3. The search didn't look for reactions with the surface or for sites beneath it, which may lie lower. Starts were put in contact, so a barrier may lie between the gas and a structure here.", "known_errors": "This sort of face wasn't checked against measurements. On others r²SCAN+rVV10 mostly bound small adsorbates too strongly, with mean errors of 23% for atoms, radicals and CO on bare metals, 31% for other molecules there and 41% on bare conducting compounds. Against the RPA on its own structures, on Cu, Ru, Mo and TiN, r²SCAN+rVV10 bound molecules more strongly by 0.42 eV on average (44%, in 38 cases), and atoms and radicals by 0.45 eV (12%, in 17). rev-vdW-DF2 did so by 21% and 13%. In 70 random cases, two searches that were at least as thorough as this one differed by over 0.05 eV in five (by up to 1.2 eV, or about 50%), and in a sixth only one of them found a minimum with the molecule whole. So a lower structure is missed in a few per cent or more. In 25 cases, 1.3 to 2 times the area moved the energy by 0.02 eV on average (1%), and 0.19 at most. On ten metallic faces two more held layers moved CO's and O's energies by 0.06 eV on average (2%), and by 0.13 at most.", "adsorption_energy_eV": {"r²SCAN+rVV10": -5.31, "rev-vdW-DF2": -5.65, "vdW-DF2": -5.07, "RPBE": -5.13}, "agreement": "The 4 functionals agree on the sign. They span 0.58 eV, or 11% of r²SCAN+rVV10's value.", "the_same_from_half_of_N2_eV": {"r²SCAN+rVV10": -0.52, "rev-vdW-DF2": -0.49, "vdW-DF2": 0.05, "RPBE": -0.06}, "in_r²SCAN+rVV10": {"geometry": {"about": "A bond here is a distance within 0.4 Å of the sum of two covalent radii, or 0.3 Å with H.", "binding": "It is bonded to 3 Ru of the surface, in a hollow with an atom of the next layer beneath it.", "bonds_to_the_surface": {"adsorbate N to surface Ru": {"ang": [1.87], "bond_index_ICOBI": [0.9]}, "adsorbate N to surface Ru (which had 1 O among its neighbours)": {"ang": [1.94, 1.94], "bond_index_ICOBI": [0.7, 0.7]}}, "height_of_its_lowest_N_over_the_outermost_O_ang": -0.05, "largest_move_in_the_slab_but_for_H_ang": {"O": 0.14}, "shortest_distance_to_its_periodic_images_ang": 10.79}, "parts_of_the_energy_eV": {"straining_the_slab": 0.34, "joining_the_two_in_those_shapes": -5.65}, "rVV10's_term_within_the_whole_eV": -0.14, "bader_charges_e": {"net_on_the_adsorbate's_atoms": -0.83, "at_its_closest_bonds_before_and_after": {"surface Ru": [-0.01, 0.29], "surface Ru (which had 1 O among its neighbours)": [0.24, 0.48]}}, "work_function_clean_and_covered_eV": [5.29, 5.48], "d_band_centre_of_the_clean_site_from_the_fermi_level_eV": {"Ru": -1.64}, "moments_muB": {"free_adsorbate": 3.0, "clean_slab": 0.0, "slab_with_the_adsorbate": 0.0, "of_which_on_the_adsorbate_by_hirshfeld": 0.0}, "vibrations": {"about": "Harmonic and unscaled. The slab is fixed. Modes against the surface are rough, and those under 100 cm⁻¹ aren't listed.", "adsorbed_per_cm": [587, 510, 471], "change_of_zero_point_energy_on_adsorption_eV": 0.1}, "other_relaxed_structures": [{"binding": "It is bonded to 3 Ru of the surface, in a hollow with an atom of the next layer beneath it. Within the slab 2 Ru–O bonds opened and 2 Ru–O bonds formed.", "closest_bonds": ["adsorbate N to surface Ru (which had 1 O among its neighbours), 1.89 Å", "adsorbate N to surface Ru (which had 1 O among its neighbours), 1.92 Å"], "energy_from_the_same_zero_eV": -5.23}, {"binding": "It is bonded to 3 Ru of the surface, in a hollow with no atom of the next layer beneath it.", "closest_bonds": ["adsorbate N to surface Ru (which had 1 O among its neighbours), 1.97 Å", "adsorbate N to surface Ru (which had 1 O among its neighbours), 1.97 Å"], "energy_from_the_same_zero_eV": -4.68}], "structure": {"about": "In Å, from the slab's nearest atom, with z along the outward normal.", "cell_ang": [[10.788, 0.0, 0.0], [-5.394, 9.343, 0.0], [0.0, 0.0, 24.0]], "adsorbate": ["N -1.31 0.75 1.11"], "nearest_atoms_of_the_slab": ["Ru 0.00 0.00 0.00", "Ru -2.78 0.04 0.06", "Ru -1.42 2.39 0.07", "O -2.74 -1.67 1.18", "O 0.08 3.21 1.18", "Ru -1.41 0.81 -2.12", "Ru -4.03 2.33 -0.01", "Ru 1.43 2.33 0.01", "Ru -1.31 -2.40 0.01", "Ru 1.34 0.81 -2.08"]}}, "as_the_other_functionals_relaxed_it": {"rev-vdW-DF2": {"lattice_longer_by_percent": 0.5, "bond_from_its_N_to_Ru_ang": 1.88}, "vdW-DF2": {"lattice_longer_by_percent": 3.6, "bond_from_its_N_to_Ru_ang": 1.91}, "RPBE": {"lattice_longer_by_percent": 1.4, "bond_from_its_N_to_Ru_ang": 1.89}}, "orbital_levels_from_the_vacuum_eV": {"about": "An empty level within 1.2 eV of the vacuum is left out.", "r²SCAN+rVV10": {"free_adsorbate": {"highest_filled": -8.85, "lowest_empty": -3.11}}}, "runs_below": "They are those on the slab with its adsorbate, and any that ran out of memory. The references' had like inputs, and are left out with their warnings. The first steps were stopped after six on purpose, which the DFT code can call a failure.", "run_times": ["relaxations with a learned potential, and not DFT (69 atoms): 12 s on one shared H100.", "search for poses with the learned potential PET-MAD-S 1.6.0 and D3 (69 atoms): 204 s on 16 vCPUs (Intel Xeon).", "r²SCAN+rVV10 first steps from several poses in the DFT code, 2 runs (69 atoms): 380 to 410 s each on 8 vCPUs (AMD EPYC).", "r²SCAN+rVV10 relaxation (69 atoms): 77 s on 8 vCPUs (AMD EPYC).", "r²SCAN+rVV10 forces at displaced structures, for vibrations, in the DFT code (69 atoms): 277 s on 8 vCPUs (AMD EPYC).", "r²SCAN+rVV10 single point (69 atoms): 847 s on 16 vCPUs (AMD EPYC).", "r²SCAN+rVV10 single point, 2 runs (69 atoms): 235 to 255 s each on 8 vCPUs (AMD EPYC).", "rev-vdW-DF2 relaxation (69 atoms): 72 s on 8 vCPUs (AMD EPYC).", "rev-vdW-DF2 single point (69 atoms): 65 s on 8 vCPUs (AMD EPYC).", "vdW-DF2 relaxation (69 atoms): 87 s on 8 vCPUs (AMD EPYC).", "vdW-DF2 single point (69 atoms): 60 s on 8 vCPUs (AMD EPYC).", "RPBE relaxation (69 atoms): 77 s on 8 vCPUs (AMD EPYC).", "RPBE single point (69 atoms): 69 s on 8 vCPUs (AMD EPYC)."]}